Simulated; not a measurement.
{"formula": "MgCdTe2", "space_group": "I-42d", "property": "self-trapping of a carrier as a small polaron", "of": {"carrier": "hole"}, "method": {"name": "r²SCAN+rVV10 supercell at one k-point, searched from several distortions in PBEsol, with the carrier's self-interaction avoided by taking its energy from an orbital of the distorted, neutral cell and its forces from a run with a twentieth of it, and corrected for the cell's size", "program": "VASP 6.6.1, with our DFT code for the permittivities, and pydefect 0.10.1 for the correction", "known_error": "In 34 cases in oxides and halides, of which only three were free holes, it agreed with measurement on whether a carrier traps itself."}, "notes": ["A starting distortion around a single atom was calculated for Te, and for no other element.", "The values leave out spin–orbit coupling.", "The remaining notes are on the crystal's structure and ground state.", "The gap in r²SCAN+rVV10 is typically 20 to 30% too narrow, by our tests.", "With spin–orbit coupling a gap in r²SCAN+rVV10 is usually too narrow, so it needn't be nearer the real one than the gap without."], "structure": {"cell": {"a": 6.471, "c": 12.977}, "sites": [["Mg", "4a", 0, 0, 0], ["Cd", "4b", 0, 0, 0.5], ["Te", "8d", 0.2441, 0.25, 0.125]], "relaxed_in": "r²SCAN+rVV10", "starting_structure": "a calculated one from the Materials Project"}, "values": {"trapping_energy_eV": 0.0}, "ground_state": {"method": "r²SCAN+rVV10", "program": "our DFT code", "energy_above_hull_meV_per_atom": 3, "magnetic_order": "none"}, "notes_on_the_results": {"notes": ["The supercell has 48 atoms, and its images lie 12.1 Å apart. In that cell, at one mean-value k-point, away from Γ, VASP relaxed three starting distortions with PBEsol, in which none bound the hole, and then the likeliest that hadn't stayed localised with r²SCAN+rVV10. In r²SCAN+rVV10, at that k-point, the undistorted cell's highest filled orbital is 87% on Te and 11% on Cd, counting only what lies within spheres about the atoms.", "No self-trapped hole was found. Held on a single Te (one with 2 Cd and 2 Mg neighbours), it costs 0.3 eV more than a free one in PBEsol. From the likeliest other starting structure it spread too far to count as localised in both functionals, even when the forces that it exerts on the atoms were artificially increased. So the trapping energy is given as 0. A large polaron, wider than the cell, isn't ruled out."]}, "run_times": {"this_property": ["Our DFT code, r²SCAN single point, 2 runs (8 atoms): 8 s (32 k-points) and 11 s (147 k-points) on 4 vCPUs (AMD EPYC).", "Our DFT code, r²SCAN single point with band energies, 2 runs (8 atoms, 32 k-points): 6 s (bands at 3 k-points) and 11 s (bands at 39 k-points) on 4 vCPUs (AMD EPYC).", "Our DFT code, r²SCAN DFPT Γ-point phonons, permittivity and Born charges with their ground state (8 atoms, 75 k-points, further k-points of its own for the field's response): 50 s on 16 vCPUs (AMD EPYC).", "pydefect, finite-size charge corrections, 3 runs: 2 to 4 s each on 4 vCPUs (Intel Xeon), summing to 8 s."]}}